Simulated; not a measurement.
{"title": "SiH₂(g) + CH₃* → CH₂(SiH₃)*, at a surface Si atom at a step's edge on otherwise H-covered 4H-SiC(000-1) with bilayer steps", "sort": "insertion in a surface bond", "process": "epitaxy on 4H-SiC from the vapour, or its doping, pretreatment or contamination", "equation": "SiH₂(g) + CH₃* → CH₂(SiH₃)*", "surface": "H-covered 4H-SiC(000-1) with bilayer steps: the face that ends in C, with a strip of the top bilayer, four zigzag chains wide, that runs along ⟨11-20⟩ and repeats every eight. The slab is two atomic layers thinner between the strips. The site is at the edge that ends in atoms with one dangling bond each. At the other edge, a top atom of Si is bonded to the lower terrace, and one of C bears two H. The terraces are far narrower than an off-axis wafer's, and only one of the polytype's two sorts of bilayer is on top. Each dangling bond bears H, except at the reacting site. The site is two neighbouring atoms of a step's edge (Si and Si), of which the first bears CH₃ and the second H. The step takes place at the first of those two atoms. In the equation, * marks a group on the surface.", "molecules": ["silylene"], "series": [{"series": "insertion in a surface bond, as the face changes (reaction: SiH₂(g) + CH₃* → CH₂(SiH₃)*; crystal: 4H-SiC; cover of the other sites: H; other atom's group: H)", "what_changes": "the face", "here": "(000-1) with bilayer steps, at a surface Si atom at a step's edge"}, {"series": "insertion in a surface bond, as the reaction changes (crystal: 4H-SiC; face: (000-1) with bilayer steps; cover of the other sites: H; other atom's group: H; at a surface Si atom at a step's edge)", "what_changes": "the reaction", "here": "SiH₂(g) + CH₃* → CH₂(SiH₃)*"}], "method": {"slab": "The slab has 6 atomic layers, and was built at the bulk's r²SCAN+rVV10 lattice constants. Its lowest two layers are held, as is the underside's ending of H. The top's reconstruction and cover were chosen, and weren't tested against others. For this record DFT relaxed all but the 96 held atoms of the slab's 235 (Si₈₀C₈₁H₇₄), in a periodic cell of 12.30 by 21.30 Å at 90° (2.62 nm²) that is 22.5 Å high.", "dft": "Plane-wave PAW DFT in our DFT code, with a cutoff of 510 eV (around which the plane waves fade out), the single k-point (0.25, 0.25), Gaussian smearing of 0.02 eV and a dipole correction. Each gas is one molecule in a box, at the same cutoff. Structures were converged on r²SCAN+rVV10's own forces, to 0.03 eV/Å unless a doubt says otherwise, by our optimiser, in which a learned potential only chooses the next point. Each energy is then a single point with a search for lower electronic states, magnetic ones included. The values in HSE06-D3(BJ), rev-vdW-DF2, RPBE and ωB97M-V are such single points on r²SCAN+rVV10's structures, and not those methods' own minima or saddles. RPBE has no dispersion term, so can put a state that dispersion binds, as it does a large adsorbed molecule, far too high.", "search": "Paths were searched with the potential PET-MAD (PET-MAD-S 1.6, learned from r²SCAN without spin), with D3(BJ) added. From 3 choices of reacting atoms it relaxed 141 poses with the bonds half made, tried to climb from 20 of them to saddles, and drove the bonds from 10 other starts, and found 13 paths, repeats included. 6 of the lowest paths were then tried in DFT. The record gives one that runs downhill from the gas if there is one, and otherwise the lowest, preferring those without side reactions. Each saddle has a negative curvature in DFT, and was followed down on both sides. A lower path, or another reaction altogether, may exist. Any barrier between the gas and the path's start wasn't searched for in DFT.", "clusters": "A value “on a cluster” is the slab's in ωB97M-V, plus the named method's less ωB97M-V's on CH8Si2, which is cut from each structure around the reacting atoms, with H on its 3 cut bonds. A gas is its own cluster. Those runs are our DFT code's, all-electron and scalar-relativistic, with the functionals in x2c-TZVPPall with added diffuse functions, and with no counterpoise correction. CCSD(T) is on restricted Hartree–Fock orbitals, with a frozen core and frozen natural orbitals, in x2c-TZVPPall, and MP2 adds the step to x2c-QZVPPall with diffuse functions, without extrapolating. Whatever the cluster leaves out, such as most of a molecule's binding by dispersion, stays the hybrid's. As a test of the cut, the change from r²SCAN+rVV10 to ωB97M-V in the barrier differs by 0.00 eV between cluster and slab, or 0% of that value.", "zero_point_terms": "They are harmonic, from the vibrations of 8 atoms at and around the reacting bonds, with all the others held. Each is for r²SCAN+rVV10's own states, and needn't suit a method whose value is between others.", "warnings": "The optimiser's points go through the program's interface for dynamics, which can warn of a trajectory's energy whenever the search jumps to an unrelated structure. A real change of electronic state at a given structure shows against its single point, and is then listed as a doubt."}, "known_errors": ["This sort of step hasn't been checked against measurements. Where 17 of our saddles' energies from the gas were set against experiments, mostly for small molecules on silicon and metals, r²SCAN+rVV10 was off by 0.38 eV on average (70% of their mean size), and too low in 16. On the same structures the error was 0.30 eV (55%) in rev-vdW-DF2, 0.28 eV (51%) in RPBE.", "In 94 random steps of this kind, a second search with two to four times the tries found a path more than 0.1 eV lower, or one with no barrier, in 6, where barriers averaged 1.0 eV. Six slower ones hadn't ended, and neither search can find a mechanism that wasn't among its routes.", "On our structures, mostly of non-metals, VASP's single points repeated 133 of r²SCAN+rVV10's barriers to 0.008 eV on average (1% of their mean size), and 159 reaction energies to 0.012 eV (1%). A finer k-mesh moved such values by under 0.01 eV on average (under 1%), and by 0.17 eV at most.", "Energies are electronic ones, extrapolated to no smearing, with no zero-point, thermal or entropy terms and no spin–orbit coupling. They hold for this slab and coverage, and the slab's size wasn't varied for this case."], "doubts": ["Some of these results are doubtful; see the notes after them."], "reacting_bonds": {"site_and_mechanism": "the Si atom enters the C–H bond", "bonds_to_form": ["Si236–C232", "Si236–H233"], "bonds_to_break": ["C232–H233"]}, "outcome": "One saddle was found on the path.", "values": [{"quantity": "barrier", "definition": "The energy of the saddle less that of the path's start.", "eV": {"r²SCAN+rVV10": 0.88, "CCSD(T) on a cluster": 1.11, "HSE06-D3(BJ)": 1.04, "rev-vdW-DF2": 0.9, "RPBE": 0.94, "ωB97M-V": 1.21}, "agreement": "The slab's 4 methods with dispersion span 0.33 eV, or 37% of r²SCAN+rVV10's value.", "zero_point_term_to_add_eV": {"r²SCAN+rVV10": -0.06}}, {"quantity": "saddle's energy from the gas", "definition": "The energy of the saddle less that of the reactants apart. It's negative where the saddle lies below the gas's level.", "eV": {"r²SCAN+rVV10": 0.34, "CCSD(T) on a cluster": 0.71, "HSE06-D3(BJ)": 0.41, "rev-vdW-DF2": 0.4, "RPBE": 0.8, "ωB97M-V": 0.78}, "agreement": "The slab's 4 methods with dispersion agree on the sign, and span 0.44 eV, or 129% of r²SCAN+rVV10's value. RPBE, without dispersion, has the same sign as r²SCAN+rVV10.", "zero_point_term_to_add_eV": {"r²SCAN+rVV10": 0.02}}, {"quantity": "reverse barrier", "definition": "The energy of the saddle less that of the path's end.", "eV": {"r²SCAN+rVV10": 2.97, "CCSD(T) on a cluster": 3.15, "HSE06-D3(BJ)": 3.05, "rev-vdW-DF2": 2.78, "RPBE": 2.82, "ωB97M-V": 3.2}, "agreement": "The slab's 4 methods with dispersion span 0.42 eV, or 14% of r²SCAN+rVV10's value.", "zero_point_term_to_add_eV": {"r²SCAN+rVV10": -0.09}}, {"quantity": "adsorption energy", "definition": "The energy of the path's start less that of the reactants apart. It's negative where the gas binds, before it reacts. Only places near the reacting sites were searched.", "eV": {"r²SCAN+rVV10": -0.54, "CCSD(T) on a cluster": -0.4, "HSE06-D3(BJ)": -0.63, "rev-vdW-DF2": -0.5, "RPBE": -0.14, "ωB97M-V": -0.43}, "agreement": "The slab's 4 methods with dispersion agree on the sign, and span 0.20 eV, or 37% of r²SCAN+rVV10's value. RPBE, without dispersion, has the same sign as r²SCAN+rVV10.", "zero_point_term_to_add_eV": {"r²SCAN+rVV10": 0.08}}, {"quantity": "reaction energy", "definition": "The energy of the path's end less that of the reactants apart. It's negative where the step releases energy. The product is the minimum in which this path ends, and may not be the lowest.", "eV": {"r²SCAN+rVV10": -2.63, "CCSD(T) on a cluster": -2.44, "HSE06-D3(BJ)": -2.64, "rev-vdW-DF2": -2.38, "RPBE": -2.02, "ωB97M-V": -2.42}, "agreement": "The slab's 4 methods with dispersion agree on the sign, and span 0.26 eV, or 10% of r²SCAN+rVV10's value. RPBE, without dispersion, has the same sign as r²SCAN+rVV10.", "zero_point_term_to_add_eV": {"r²SCAN+rVV10": 0.11}}], "rate_constants": {"about": "log₁₀ of rates in s⁻¹ over one saddle at one site, by harmonic transition-state theory. Each takes its method's energies, and r²SCAN+rVV10's quantum vibrations of the atoms that the zero-point terms cover, with those under 50 cm⁻¹ raised to that. The spread is that of the methods with dispersion. It isn't the whole error, since tunnelling, other paths, anharmonic motion and the other atoms' entropy are left out. None is given where a barrier is too low for the theory, or from a molecule that the method binds by under 3kT. They haven't been checked against measurements, and aren't rates of growth or etching.", "tables": [{"of": "From the gas over the saddle. It's for a free site and an ideal gas at 1 Torr, and holds while adsorbed molecules mostly desorb again. None is given where they would mostly fill the site.", "rates": [{"celsius": 1100, "log10_per_second": {"r²SCAN+rVV10": 1.1, "CCSD(T) on a cluster": -0.2, "HSE06-D3(BJ)": 0.9, "rev-vdW-DF2": 0.9, "RPBE": -0.5, "ωB97M-V": -0.5}, "spread_in_decades": 1.6}, {"celsius": 1350, "log10_per_second": {"r²SCAN+rVV10": 1.5, "CCSD(T) on a cluster": 0.3, "HSE06-D3(BJ)": 1.3, "rev-vdW-DF2": 1.3, "RPBE": 0.0, "ωB97M-V": 0.1}, "spread_in_decades": 1.4}, {"celsius": 1600, "log10_per_second": {"r²SCAN+rVV10": 1.7, "CCSD(T) on a cluster": 0.7, "HSE06-D3(BJ)": 1.5, "rev-vdW-DF2": 1.5, "RPBE": 0.5, "ωB97M-V": 0.5}, "spread_in_decades": 1.2}]}, {"of": "From the path's start over the saddle. The molecule can desorb instead, so this doesn't rank gases by how readily they react.", "rates": [{"celsius": 1100, "log10_per_second": {"r²SCAN+rVV10": 9.3, "CCSD(T) on a cluster": null, "HSE06-D3(BJ)": 8.7, "rev-vdW-DF2": 9.2, "RPBE": null, "ωB97M-V": null}}, {"celsius": 1350, "log10_per_second": {"r²SCAN+rVV10": 9.8, "CCSD(T) on a cluster": null, "HSE06-D3(BJ)": 9.3, "rev-vdW-DF2": null, "RPBE": null, "ωB97M-V": null}}, {"celsius": 1600, "log10_per_second": {"r²SCAN+rVV10": null, "CCSD(T) on a cluster": null, "HSE06-D3(BJ)": 9.7, "rev-vdW-DF2": null, "RPBE": null, "ωB97M-V": null}}]}, {"of": "Backwards from the path's end over the saddle.", "rates": [{"celsius": 1100, "log10_per_second": {"r²SCAN+rVV10": 2.7, "CCSD(T) on a cluster": 2.1, "HSE06-D3(BJ)": 2.4, "rev-vdW-DF2": 3.4, "RPBE": 3.3, "ωB97M-V": 1.9}, "spread_in_decades": 1.5}, {"celsius": 1350, "log10_per_second": {"r²SCAN+rVV10": 4.4, "CCSD(T) on a cluster": 3.8, "HSE06-D3(BJ)": 4.1, "rev-vdW-DF2": 5.0, "RPBE": 4.9, "ωB97M-V": 3.7}, "spread_in_decades": 1.3}, {"celsius": 1600, "log10_per_second": {"r²SCAN+rVV10": 5.6, "CCSD(T) on a cluster": 5.1, "HSE06-D3(BJ)": 5.4, "rev-vdW-DF2": 6.1, "RPBE": 6.0, "ωB97M-V": 5.0}, "spread_in_decades": 1.1}]}]}, "states": {"about": "All of these are r²SCAN+rVV10's, unless a key names another method. An atom's number is its place in the cell, and a bonded neighbour is any atom within about 1.3 times the sum of the covalent radii, which at a saddle can be a mere contact. Energies count from the surface before the step, with any arriving gas far away. An imaginary wavenumber is from DFT's curvature along a direction that the optimiser's model gave, so its size is a lower limit. Stiff vibrations are the harmonic ones above 1300 cm⁻¹, of the atoms around the reacting bonds alone. A slab's gap and edges are those of the whole thin slab at its k-points, surface states and underside included, so they aren't the material's own. Those points omit Γ, so they can overstate even the slab's gap, and serve only to compare states. Where a molecule has no bound empty level, its LUMO is a state of its box. The dipole is the whole cell's, and is positive where its positive end is on top.", "in_order": [{"state": "the surface before the step", "is": "a minimum", "lengths_Å": {"C232–H233": 1.09}, "stiff_vibrations_per_cm": [1446, 1455, 3015, 3096, 3138], "bonded_neighbours_Å": {"C232": "H235 1.09, H233 1.09, H234 1.10, Si19 1.89", "H233": "C232 1.09"}, "bader_charges_e": {"C232": -0.72, "H233": 0.0}, "gap_eV": {"r²SCAN+rVV10": 3.29, "HSE06-D3(BJ)": 3.89}, "band_edges_from_the_vacuum_eV": {"r²SCAN+rVV10": {"highest_filled": -4.52, "lowest_empty": -1.23}, "HSE06-D3(BJ)": {"highest_filled": -4.92, "lowest_empty": -1.02}}, "dipole_e_Å": 2.52}, {"state": "the arriving gas", "is": "a molecule of SiH₂", "stiff_vibrations_per_cm": [2040, 2044], "bonded_neighbours_Å": {"Si236": "H238 1.52, H237 1.52"}, "bader_charges_e": {"Si236": 1.38}, "homo_lumo_gap_eV": {"r²SCAN+rVV10": 2.58, "HSE06-D3(BJ)": 3.01}}, {"state": "the path's start", "is": "a minimum", "energy_eV": -0.54, "lengths_Å": {"Si236–C232": 2.66, "Si236–H233": 1.96, "C232–H233": 1.12}, "stiff_vibrations_per_cm": [1378, 1453, 2036, 2041, 2709, 3081, 3155], "bonded_neighbours_Å": {"C232": "H235 1.09, H234 1.09, H233 1.12, Si19 1.91", "H233": "C232 1.12", "Si236": "H237 1.52, H238 1.52"}, "bader_charges_e": {"C232": -0.71, "H233": -0.08, "Si236": 1.37, "sum over the atoms from the gas": -0.03}, "gap_eV": {"r²SCAN+rVV10": 2.45, "HSE06-D3(BJ)": 3.14}, "dipole_e_Å": 2.32}, {"state": "the saddle", "is": "a saddle", "energy_eV": 0.34, "lengths_Å": {"Si236–C232": 2.25, "Si236–H233": 1.5, "C232–H233": 1.59}, "angles_deg": {"H233–C232–Si236": 42, "C232–H233–Si236": 93}, "imaginary_wavenumber_per_cm": 1211, "stiff_vibrations_per_cm": [1391, 2152, 2197, 2213, 3052, 3126], "bonded_neighbours_Å": {"C232": "H235 1.09, H234 1.09, Si19 1.90, Si236 2.25", "H233": "Si236 1.50", "Si236": "H238 1.49, H237 1.49, H233 1.50, C232 2.25"}, "bader_charges_e": {"C232": -0.96, "H233": -0.4, "Si236": 1.92, "sum over the atoms from the gas": 0.55}, "gap_eV": {"r²SCAN+rVV10": 3.13, "HSE06-D3(BJ)": 3.79}, "dipole_e_Å": 2.41}, {"state": "the path's end", "is": "a minimum", "energy_eV": -2.63, "lengths_Å": {"Si236–C232": 1.87, "Si236–H233": 1.49, "C232–H233": 2.77}, "stiff_vibrations_per_cm": [1412, 2190, 2205, 2208, 3039, 3107], "bonded_neighbours_Å": {"C232": "H235 1.09, H234 1.09, Si236 1.87, Si19 1.91", "H233": "Si236 1.49", "Si236": "H233 1.49, H238 1.49, H237 1.49, C232 1.87"}, "bader_charges_e": {"C232": -1.47, "H233": -0.7, "Si236": 2.8, "sum over the atoms from the gas": 1.39}, "gap_eV": {"r²SCAN+rVV10": 3.29, "HSE06-D3(BJ)": 3.89}, "dipole_e_Å": 2.34}]}, "structures": {"about": "Positions in Å of the reacting groups and the atoms that hold them, with the vacuum along +z. The slab is periodic in its plane, so two bonded atoms may be printed a cell apart. The minima and saddles are r²SCAN+rVV10's.", "the path's start": "Si19 6.15 8.88 12.56; C232 6.11 7.27 13.57; H233 7.00 6.65 13.28; H234 6.20 7.60 14.61; H235 5.20 6.68 13.47; Si236 7.49 5.18 14.49; H237 6.16 4.94 15.19; H238 7.99 6.13 15.57", "the saddle": "Si19 6.16 8.86 12.58; C232 6.03 7.30 13.66; H233 7.13 6.23 13.23; H234 5.79 7.74 14.63; H235 5.21 6.62 13.43; Si236 7.57 5.98 14.65; H237 6.51 5.45 15.54; H238 8.22 7.14 15.32", "the path's end": "Si19 6.15 8.85 12.58; C232 6.08 7.17 13.49; H233 8.11 5.80 14.79; H234 5.03 7.04 13.77; H235 6.30 6.33 12.83; Si236 7.09 6.85 15.04; H237 6.20 6.35 16.12; H238 7.79 8.04 15.59"}, "notes_on_the_results": {"doubts": ["The single point of the arriving gas has a force of 0.24 eV/Å, where the run that made its structure had 0.01."]}, "run_times": ["relaxations with the learned potential PET-MAD and D3(BJ) (235 atoms): 48 s on 8 vCPUs (Intel Xeon).", "search for the step's paths with the learned potential PET-MAD and D3(BJ) (238 atoms): 4,745 s on 16 vCPUs (Intel Xeon).", "r²SCAN+rVV10 relaxation in our DFT code, with the learned potential PET-MAD choosing the steps, 4 runs (235 to 238 atoms): 89 to 149 s each on 16 vCPUs (AMD EPYC).", "r²SCAN+rVV10 single point in our DFT code, with a search for lower electronic states, 7 runs (235 to 238 atoms): 151 to 459 s each on 16 vCPUs (AMD EPYC, Intel Xeon).", "r²SCAN+rVV10 relaxation of a molecule in our DFT code, with the learned potential PET-MAD choosing the steps (3 atoms): 16 s on 8 vCPUs (AMD EPYC).", "r²SCAN+rVV10 single point of a molecule in our DFT code, with a search for lower electronic states (3 atoms): 55 s on 8 vCPUs (AMD EPYC).", "r²SCAN+rVV10 search for saddles and their ends in our DFT code, with the learned potential PET-MAD choosing the steps (238 atoms): 4,970 s on 16 vCPUs (Intel Xeon).", "rev-vdW-DF2 single point of a molecule in our DFT code, with a search for lower electronic states (3 atoms): 14 s on 8 vCPUs (AMD EPYC).", "RPBE single point of a molecule in our DFT code, with a search for lower electronic states (3 atoms): 8 s on 8 vCPUs (AMD EPYC).", "HSE06-D3(BJ) single point of a molecule in our DFT code, with a search for lower electronic states (3 atoms): 20 s on 8 vCPUs (AMD EPYC).", "ωB97M-V single point of a molecule in our DFT code, with a search for lower electronic states (3 atoms): 45 s on 8 vCPUs (AMD EPYC).", "rev-vdW-DF2 single point in our DFT code, with a search for lower electronic states (235 atoms): 85 s on 16 vCPUs (AMD EPYC).", "RPBE single point in our DFT code, with a search for lower electronic states (235 atoms): 76 s on 16 vCPUs (AMD EPYC).", "HSE06-D3(BJ) single point in our DFT code, with a search for lower electronic states (235 atoms): 31 s on one H200.", "ωB97M-V single point in our DFT code, with a search for lower electronic states (235 atoms): 75 s on one H200.", "rev-vdW-DF2 single points on 3 structures in our DFT code, with a search for lower electronic states (238 atoms): 507 s on 16 vCPUs (Intel Xeon 6975P-C).", "RPBE single points on 3 structures in our DFT code, with a search for lower electronic states (238 atoms): 580 s on 16 vCPUs (Intel Xeon).", "HSE06-D3(BJ) single points on 3 structures in our DFT code, with a search for lower electronic states (238 atoms): 4,347 s on 16 vCPUs (Intel Xeon).", "a run of our DFT code that needed more memory (238 atoms): 3,307 s on 16 vCPUs (Intel Xeon).", "ωB97M-V single points on 3 structures in our DFT code, with a search for lower electronic states (238 atoms): 9,284 s on 32 vCPUs (AMD EPYC).", "r²SCAN+rVV10 force constants by finite differences in our DFT code, 4 runs (235 to 238 atoms): 500 to 1,077 s each on 16 vCPUs (AMD EPYC, Intel Xeon).", "r²SCAN+rVV10 force constants by finite differences in our DFT code (3 atoms): 43 s on 8 vCPUs (AMD EPYC).", "single points of a molecule or a capped cluster in HSE06-D3(BJ), ωB97M-V, r²SCAN+rVV10, in a triple-zeta basis, in our DFT code, 5 runs (3 to 11 atoms): 4 to 9 s each on 8 vCPUs (AMD EPYC, AMD EPYC 9755).", "CCSD(T) of a molecule or a capped cluster in a triple-zeta basis, with MP2 in a quadruple-zeta one, in our DFT code, 5 runs (3 to 11 atoms): 5 to 30 s each on 8 vCPUs (AMD EPYC, AMD EPYC 9755)."]}